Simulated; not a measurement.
{"formula": "Be2(BO3)F", "space_group": "R-3c", "property": "Seebeck coefficient against doping and temperature", "of": {"carriers": "electrons"}, "method": {"name": "Boltzmann equation at a constant relaxation time, on HSE06's bands with spin–orbit coupling, as our own script fitted them to its levels and r²SCAN's", "program": "The DFT code and BoltzTraP2 26.3.1", "known_error": "In our only tests with gaps over 1 eV in r²SCAN, on three oxides and TiCoSb, whose gaps reach 2.2 eV, it fell short of all 14 measured coefficients, typically by a third. Our checks add no k-points between the lines that a note describes, so a value can occasionally be off by several times what they show, above all where many bands cross near an edge, as in a supercell."}, "notes": ["Each mass is that of one parabolic band with as many electrons and the same conductivity or Seebeck coefficient.", "The values without an axis are for grains of all orientations side by side.", "While one sign of carrier conducts, the coefficient depends on how the relaxation time changes with energy, and not on its length. The second set of values has scattering in proportion to the density of states, which in doped crystals missed measurements by more, nearly always falling short, and sometimes had the wrong sign.", "The highest power factor is sought among the dopings of 10¹⁷ to 10²¹ per cm³ that give the coefficient the carriers' own sign, and leave the Fermi level within 0.5 eV of the gap.", "Doping only moves the Fermi level in the static crystal's bands, which is crude at 10²¹ per cm³. Phonon drag and polarons are left out, and whether the crystal can be so doped or so heated isn't calculated.", "The remaining notes are on the crystal's structure and ground state.", "The gap in r²SCAN is typically 20 to 30% too narrow, by our tests."], "values": {"net_doping_per_cm3": [1e+18, 1e+19, 1e+20, 1e+21], "seebeck_coefficient_microvolt_per_K": {"300 K": [-431, -239, -83, null], "600 K": [-522, -325, -145, null], "900 K": [-575, -377, -189, null]}, "seebeck_coefficient_with_scattering_by_density_of_states_microvolt_per_K": {"300 K": [-387, -197, -57, null], "600 K": [-476, -281, -109, null], "900 K": [-528, -331, -148, null]}, "seebeck_coefficient_by_axis_microvolt_per_K": {"a": {"300 K": [null, null, -83, null], "600 K": [-521, -325, -145, null], "900 K": [-574, -377, -189, null]}, "c": {"300 K": [null, null, -83, null], "600 K": [null, -326, -145, null], "900 K": [-575, -378, -190, null]}}, "conductivity_over_relaxation_time_1e18_per_ohm_m_s": {"300 K": [null, null, 4.5, null], "600 K": [0.045, 0.45, 4.5, null], "900 K": [0.044, 0.44, 4.4, null]}, "conductivity_over_relaxation_time_by_axis_1e18_per_ohm_m_s": {"a": {"300 K": [null, null, 3.9, null], "600 K": [0.039, 0.39, 3.9, null], "900 K": [0.039, 0.39, 3.8, null]}, "c": {"300 K": [null, null, 5.6, null], "600 K": [null, 0.57, 5.6, null], "900 K": [0.056, 0.56, 5.5, null]}}, "fermi_level_above_the_conduction_band_bottom_eV": {"300 K": [-0.06, 0.0, 0.12, null], "600 K": [-0.18, -0.06, 0.1, null], "900 K": [-0.32, -0.14, 0.07, null]}, "conductivity_mass_in_electron_masses": {"300 K": [null, null, 0.63, null], "600 K": [0.62, 0.63, 0.63, null], "900 K": [0.63, 0.63, 0.64, null]}, "seebeck_mass_in_electron_masses": {"300 K": [0.62, 0.62, 0.62, null], "600 K": [0.62, 0.62, 0.63, null], "900 K": [0.63, 0.63, 0.63, null]}, "highest_power_factor_over_relaxation_time_1e10_W_per_m_K2_s": {"300 K": null, "600 K": 9.4, "900 K": 17}, "doping_at_that_power_factor_per_cm3": {"300 K": null, "600 K": 1e+20, "900 K": 2e+20}, "seebeck_coefficient_at_that_power_factor_microvolt_per_K": {"300 K": null, "600 K": -132, "900 K": -132}, "gap_of_these_bands_eV": 8.15}, "structure": {"cell": {"a": 4.438, "c": 24.951}, "sites": [["Be", "12c", 0, 0, 0.0629], ["B", "6a", 0, 0, 0.25], ["O", "18e", 0.3087, 0, 0.25], ["F", "6b", 0, 0, 0]], "relaxed_in": "r²SCAN", "starting_structure": "a measured one from the Crystallography Open Database"}, "ground_state": {"method": "r²SCAN", "program": "dft", "energy_above_hull_meV_per_atom": 0, "magnetic_order": "none"}, "notes_on_the_results": {"notes": ["The bands are r²SCAN's, corrected by a fit to HSE06's own levels at 48 k-points. Near the edges the fit misses a point that is left out of it by about 1 meV, on average.", "The bands have a gap of 8.15 eV, against a gap of 6.87 eV in r²SCAN with spin–orbit coupling.", "Within 0.3 eV of their bottom, the conduction bands have minima at Γ (one valley).", "The sums count the calculated bands' states within 1.2 eV of the band edges, with BoltzTraP2's limit on the Fermi function's argument (fd._FD_XMAX) set to 60. For the second set, our script finds the mean squared velocity at each energy in bins of 0.005 meV, on up to eight randomly shifted k-meshes.", "BoltzTraP2 interpolated the bands from 426 k-points that symmetry leaves distinct, and misses further points near the edges by about 1 meV. The crystal's lattice planes lie up to 8.3 Å apart, so each k-point near a band edge was put on a line of 16 across the zone, at right angles to those planes. As a check, the sums were repeated with lines of half as many, and with a Fourier series that is smoother from one line to the next, each time with other random shifts. That changes the given tables of Seebeck coefficients and conductivities by 5% or less, with a coefficient's size taken as at least 86 μV/K and at most 500. Any that it changes by over 5%, or doesn't give, is null, as is an axis's coefficient wherever its conductivity is. So is any mass or power factor that rests on one, or itself changes by over 10%, or whose best doping isn't settled.", "A Seebeck coefficient is also null where the Fermi level would lie over 0.5 eV beyond the gap, which wasn't calculated."]}, "run_times": {"this_property": ["r²SCAN+SOC single point with band energies, 3 runs (14 atoms, 64 k-points): from 5 s (bands at 8 k-points) to 8 s (bands at 42 k-points) on 16 vCPUs (AMD EPYC), summing to 19 s.", "r²SCAN+SOC single point with band energies (14 atoms, 64 k-points, bands at 3 k-points): 8 s on 4 vCPUs (AMD EPYC).", "Gaussian-process model of a hybrid's correction to the bands, 3 runs: 1 to 2 s each on 4 vCPUs (AMD EPYC), summing to 5 s.", "HSE06+SOC single point with band energies, 2 runs (14 atoms, 49 k-points, light settings): 48 s (bands at 22 k-points) and 48 s (bands at 18 k-points) on 16 vCPUs (AMD EPYC).", "r²SCAN+SOC single point with band energies, 2 runs (14 atoms, 64 k-points, bands at 180 k-points): 17 to 18 s each on 16 vCPUs (Intel Xeon).", "BoltzTraP2, band interpolation and Boltzmann transport, 3 runs (14 atoms, 10 bands): from 34 s (218 irreducible k-points) to 46 s (426 irreducible k-points) on 4 vCPUs (AMD EPYC), summing to 2.0 min.", "BoltzTraP2, band interpolation and search for valleys (14 atoms, 10 bands, 72 irreducible k-points): 4 s on 4 vCPUs (AMD EPYC).", "Together these used 49 vCPU-minutes."]}}